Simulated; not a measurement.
{"material": "TiSi on β-Ga₂O₃(010)", "family": "contacts to zinc oxide and gallium oxide", "design": {"semiconductor": "beta-Ga2O3", "face": "(010)", "contact": "TiSi"}, "name": "TiSi on β-Ga₂O₃(010)", "semiconductor": "beta-Ga2O3", "semiconductor_face": "(010)", "contact": "TiSi", "contact_structure": "FeB type", "contact_space_group": "Pnma", "spin": "none, so any magnetic order is left out", "terminating_element": null, "segregated_element": null, "method": "Periodic cells of alternating semiconductor and contact, each with two interfaces and its own orientation of the contact, which takes the strain. The learned potential PET-MAD chose each cell's endings and arrangement. The DFT code then relaxed all but the semiconductor's middle in r²SCAN (PAW, 480 eV). A barrier joins r²SCAN's Fermi level to the bulk's HSE06 band edges through the electrostatic potential in that middle. It and the interface energy are means of the cell's two interfaces. The interface energy is against the bulk semiconductor and the strained contact, whose strain energy is the learned potential's, at the chemical potentials given, and against the pure element for any added atoms. A relaxation has settled once its forces are under 0.12 eV/Å and the next step promises under 0.03 eV, or once they are under 0.35 eV/Å and two steps have gained under 0.03 eV.", "check_against_measurements": {"summary": "This method failed its comparison with measurements on such contacts. Against published electron barriers of 28 contacts on ZnO and β-Ga₂O₃, it was 0.57 eV off (root mean square), and 0.28 eV too low on average. The difference between two contacts was 0.75 eV off, which is worse than the 0.25 eV of predicting none, as it makes barriers vary with the metal far more than measured ones do. Compounds and interface energies are unchecked. That comparison came before the search was made to favour stoichiometric faces, and a rerun of most of its cases was still worse than predicting none. The calculated gaps of ZnO and β-Ga₂O₃ are only 2.50 and 4.19 eV, against a measured 3.35 (as quoted in Allen's thesis, University of Canterbury, 2008) and 4.88 (as quoted by Mock et al., Physical Review B 96, 245205, 2017), so hole barriers are probably too low. So these values are this method's, and aren't known to be a real contact's.", "properties": {}}, "notes": ["a negative interface energy may mean that the two crystals gain by reacting, or may come from a free chemical potential's being put in the middle of its range. The barrier is that of the arrangements found, and another search could give a different one", "every interface is clean and at 0 K; the search lets the outer 3 to 4 Å of each crystal mix, which for a reactive metal can take up most or all of the contact, as that may be only 11 Å thick", "the search is short and can miss the lowest arrangement, and the barriers have no image lowering or band bending", "the k-mesh is shifted to leave out the zone's centre, so states at a band's very edge aren't sampled; a negative barrier means that the Fermi level lies in the band, and its size is rough"], "caution": "Some of these results are doubtful; see the notes after them.", "electron_barrier_eV": 0.1, "hole_barrier_eV": 4.09, "hse06_band_gap_eV": 4.19, "interface_energy_J_per_m2": -0.61, "values_are": "means over the cells", "cells_without_a_result": 0, "barrier_standard_error_eV": 0.19, "barrier_standard_error_is": "from the 0.27 eV by which such a contact's cells usually scatter", "chemical_potentials_against_the_elements_eV": {"Ga": -2.61, "O": -1.74, "Ti": -0.8, "Si": -0.8}, "cells": [{"contact_face": "(100)", "contact_strains_percent": [2.4, -6.9], "area_angstrom2": 69.1, "formula": "Ga58O95Si32Ti40", "electron_barrier_eV": 0.15, "hole_barrier_eV": 4.04, "interface_energy_J_per_m2": -0.85, "rough_electron_barriers_at_the_semiconductors_upper_and_lower_faces_from_the_field_in_its_middle_eV": [-0.14, 0.43], "k_mesh": [6, 2, 1], "largest_force_eV_per_angstrom": 0.07, "relaxation_settled": true, "thickest_mixed_layer_angstrom": 0.7, "contact_atoms": 72, "contact_atoms_over_3.6_angstrom_from_the_semiconductors": 42, "structure_from_the_learned_potential": {"lattice_angstrom": [[5.808, 0.0, 0.0], [2.884, 11.902, 0.0], [0.149, 3.548, 38.624]], "species": ["Si", "Si", "Si", "Si", "Si", "Si", "Si", "Si", "Ti", "Ti", "Ti", "Ti", "O", "Ti", "Ti", "Ti", "O", "O", "Ti", "O", "O", "O", "O", "Ga", "O", "O", "O", "O", "Ga", "Ga", "Ga", "O", "O", "O", "O", "Ga", "Ga", "O", "Ga", "O", "Ga", "Ga", "Ga", "Ga", "Ga", "O", "O", "O", "O", "O", "O", "Ga", "Ga", "Ga", "Ga", "O", "O", "O", "O", "O", "O", "Ga", "Ga", "Ga", "Ga", "O", "O", "O", "O", "O", "O", "Ga", "Ga", "Ga", "Ga", "O", "O", "O", "O", "O", "O", "Ga", "Ga", "Ga", "Ga", "O", "O", "O", "O", "O", "O", "Ga", "Ga", "Ga", "Ga", "O", "O", "O", "O", "O", "O", "Ga", "Ga", "Ga", "Ga", "O", "O", "O", "O", "O", "O", "Ga", "Ga", "Ga", "Ga", "O", "O", "O", "O", "O", "O", "Ga", "Ga", "Ga", "Ga", "O", "O", "O", "O", "O", "O", "Ga", "Ga", "Ga", "Ga", "O", "O", "O", "O", "O", "O", "O", "Ga", "Ga", "O", "O", "Ga", "O", "O", "Ga", "O", "Ga", "O", "O", "Ga", "Ga", "Ga", "O", "O", "O", "O", "O", "Ga", "O", "O", "O", "Ga", "O", "Ti", "Ti", "O", "Ti", "Ti", "Ti", "Ti", "Ti", "Ti", "Si", "Si", "Si", "Si", "Si", "Si", "Si", "Si", "Ti", "Ti", "Ti", "Ti", "Ti", "Ti", "Ti", "Ti", "Si", "Si", "Si", "Si", "Si", "Si", "Si", "Si", "Ti", "Ti", "Ti", "Ti", "Ti", "Ti", "Ti", "Ti", "Si", "Si", "Si", "Si", "Si", "Si", "Si", "Si", "Ti", "Ti", "Ti", "Ti", "Ti", "Ti", "Ti", "Ti"], "cartesian_positions_angstrom": [[4.204, 4.36, -13.561], [0.415, 1.429, -13.515], [5.418, 10.357, -13.418], [1.934, 7.234, -13.158], [7.702, 9.722, -13.09], [2.573, 0.85, -12.997], [6.347, 3.704, -12.969], [4.176, 6.667, -12.679], [3.387, 11.375, -12.025], [4.328, 2.253, -12.019], [5.815, 8.338, -11.865], [2.481, 4.848, -11.861], [7.525, 9.644, -11.353], [6.209, 11.224, -11.076], [5.534, 4.961, -10.9], [1.354, 2.009, -10.79], [4.774, 0.557, -10.752], [3.98, 3.896, -10.606], [2.922, 8.092, -10.597], [4.429, 11.877, -10.38], [1.483, 4.051, -10.321], [2.864, 6.571, -9.509], [6.078, 10.231, -9.241], [5.707, 7.69, -9.209], [5.709, 5.747, -9.179], [2.815, 2.016, -9.096], [2.943, 9.552, -9.101], [6.063, 2.101, -9.045], [2.896, 3.942, -8.994], [4.487, 1.203, -9.006], [4.333, 10.699, -8.924], [4.438, 0.046, -7.606], [7.063, 8.009, -7.68], [4.138, 4.05, -7.598], [4.571, 7.877, -7.626], [2.904, 7.13, -7.689], [7.315, 9.985, -7.678], [4.356, 11.832, -7.511], [5.793, 4.828, -7.598], [1.602, 3.922, -7.536], [1.412, 1.845, -7.527], [4.322, 10.758, -6.009], [4.371, 1.073, -6.054], [2.96, 4.125, -6.023], [5.722, 7.82, -6.064], [2.71, 9.89, -6.12], [5.956, 2.006, -6.077], [5.928, 9.828, -6.126], [2.786, 2.062, -6.099], [2.848, 6.066, -6.16], [5.851, 5.883, -6.098], [5.802, 4.873, -4.557], [2.89, 7.029, -4.557], [7.328, 10.013, -4.557], [1.364, 1.888, -4.557], [4.192, 3.996, -4.557], [4.5, 7.906, -4.557], [1.58, 3.888, -4.557], [7.111, 8.013, -4.557], [4.309, 0.045, -4.557], [4.382, 11.857, -4.557], [4.339, 10.824, -3.038], [4.352, 1.078, -3.038], [2.982, 4.062, -3.038], [5.709, 7.839, -3.038], [2.729, 9.947, -3.038], [5.962, 1.955, -3.038], [5.926, 9.839, -3.038], [2.766, 2.062, -3.038], [2.847, 5.996, -3.038], [5.844, 5.906, -3.038], [5.802, 4.873, -1.519], [2.89, 7.029, -1.519], [7.328, 10.013, -1.519], [1.364, 1.888, -1.519], [4.192, 3.996, -1.519], [4.5, 7.906, -1.519], [1.58, 3.888, -1.519], [7.111, 8.013, -1.519], [4.309, 0.045, -1.519], [4.382, 11.857, -1.519], [4.339, 10.824, 0.0], [4.352, 1.078, 0.0], [2.982, 4.062, 0.0], [5.709, 7.839, 0.0], [2.729, 9.947, 0.0], [5.962, 1.955, 0.0], [5.926, 9.839, 0.0], [2.766, 2.062, 0.0], [2.847, 5.996, 0.0], [5.844, 5.906, 0.0], [5.802, 4.873, 1.519], [2.89, 7.029, 1.519], [7.328, 10.013, 1.519], [1.364, 1.888, 1.519], [4.192, 3.996, 1.519], [4.5, 7.906, 1.519], [1.58, 3.888, 1.519], [7.111, 8.013, 1.519], [4.309, 0.045, 1.519], [4.382, 11.857, 1.519], [4.339, 10.824, 3.038], [4.352, 1.078, 3.038], [2.982, 4.062, 3.038], [5.709, 7.839, 3.038], [2.729, 9.947, 3.038], [5.962, 1.955, 3.038], [5.926, 9.839, 3.038], [2.766, 2.062, 3.038], [2.847, 5.996, 3.038], [5.844, 5.906, 3.038], [5.802, 4.873, 4.557], [2.89, 7.029, 4.557], [7.328, 10.013, 4.557], [1.364, 1.888, 4.557], [4.192, 3.996, 4.557], [4.5, 7.906, 4.557], [1.58, 3.888, 4.557], [7.111, 8.013, 4.557], [4.309, 0.045, 4.557], [4.382, 11.857, 4.557], [4.348, 10.838, 6.084], [4.363, 1.052, 6.084], [2.989, 4.07, 6.041], [5.694, 7.844, 6.032], [2.748, 9.925, 6.094], [5.972, 1.936, 6.098], [5.929, 9.837, 6.127], [2.784, 2.051, 6.122], [2.824, 6.006, 6.092], [5.855, 5.924, 6.096], [7.347, 10.012, 7.557], [1.406, 1.858, 7.553], [2.816, 7.06, 7.57], [5.846, 4.882, 7.603], [4.432, 7.934, 7.583], [4.219, 4.047, 7.585], [1.62, 3.901, 7.616], [4.302, 0.022, 7.646], [7.046, 8.043, 7.686], [4.393, 11.802, 7.676], [5.996, 1.964, 9.05], [3.032, 4.128, 9.052], [5.551, 7.771, 9.064], [2.832, 2.071, 9.123], [2.846, 6.11, 9.151], [4.397, 1.081, 9.16], [5.942, 5.913, 9.169], [2.641, 9.924, 9.177], [4.242, 10.821, 9.232], [5.776, 9.714, 9.31], [1.431, 1.938, 10.497], [4.255, 4.133, 10.56], [1.752, 3.923, 10.577], [7.123, 10.052, 10.602], [2.897, 7.112, 10.656], [5.936, 4.808, 10.69], [4.359, 0.04, 10.723], [4.357, 11.895, 10.735], [4.689, 7.661, 10.825], [7.675, 8.417, 11.353], [5.839, 2.394, 11.774], [3.129, 4.101, 12.081], [3.072, 6.077, 12.22], [2.579, 1.729, 12.279], [6.215, 5.746, 12.295], [4.945, 0.82, 12.37], [6.214, 10.076, 12.449], [5.096, 11.681, 12.527], [4.808, 6.897, 12.618], [3.664, 10.307, 12.994], [7.943, 9.107, 13.288], [1.05, 2.496, 13.439], [1.741, 5.661, 13.938], [5.068, 9.199, 14.068], [3.765, 2.658, 14.228], [3.073, 11.691, 14.436], [3.515, 7.385, 14.944], [5.706, 4.28, 15.001], [2.108, 1.262, 15.326], [7.087, 10.328, 15.301], [7.044, 7.896, 15.407], [3.54, 4.921, 15.532], [5.703, 1.971, 15.755], [4.935, 10.887, 15.902], [3.175, 9.359, 16.688], [5.415, 6.447, 16.597], [1.788, 3.505, 16.659], [3.982, 0.522, 16.801], [6.154, 9.352, 17.521], [2.495, 6.462, 17.346], [4.656, 3.516, 17.473], [1.03, 0.529, 17.611], [4.239, 7.868, 18.471], [6.421, 4.94, 18.463], [2.791, 1.997, 18.536], [7.861, 10.866, 18.548], [4.251, 10.244, 19.023], [6.45, 7.27, 18.975], [2.801, 4.349, 19.005], [4.967, 1.363, 19.082], [2.368, 8.734, 20.008], [4.553, 5.778, 20.002], [0.921, 2.811, 20.042], [5.973, 11.734, 20.05], [5.294, 8.734, 20.82], [1.635, 5.793, 20.843], [3.8, 2.807, 20.879], [3.092, 11.718, 20.87], [3.538, 7.317, 21.834], [5.693, 4.31, 21.828], [2.074, 1.33, 21.898], [7.164, 10.268, 21.857], [4.962, 10.854, 22.38], [7.166, 7.936, 22.367], [3.512, 4.952, 22.335], [5.678, 1.933, 22.403], [3.207, 9.475, 23.456], [5.43, 6.447, 23.292], [1.752, 3.496, 23.335], [3.962, 0.422, 23.442], [6.171, 9.466, 24.215], [2.54, 6.47, 24.152], [4.618, 3.502, 24.175], [1.046, 0.427, 24.226]]}, "structure_relaxed_in_r2scan": {"lattice_angstrom": [[5.808, 0.0, 0.0], [2.884, 11.902, 0.0], [0.135, 3.654, 38.62]], "species": ["Si", "Si", "Si", "Si", "Si", "Si", "Si", "Si", "Ti", "Ti", "Ti", "Ti", "O", "Ti", "Ti", "Ti", "O", "O", "Ti", "O", "O", "O", "O", "Ga", "O", "O", "O", "O", "Ga", "Ga", "Ga", "O", "O", "O", "O", "Ga", "Ga", "O", "Ga", "O", "Ga", "Ga", "Ga", "Ga", "Ga", "O", "O", "O", "O", "O", "O", "Ga", "Ga", "Ga", "Ga", "O", "O", "O", "O", "O", "O", "Ga", "Ga", "Ga", "Ga", "O", "O", "O", "O", "O", "O", "Ga", "Ga", "Ga", "Ga", "O", "O", "O", "O", "O", "O", "Ga", "Ga", "Ga", "Ga", "O", "O", "O", "O", "O", "O", "Ga", "Ga", "Ga", "Ga", "O", "O", "O", "O", "O", "O", "Ga", "Ga", "Ga", "Ga", "O", "O", "O", "O", "O", "O", "Ga", "Ga", "Ga", "Ga", "O", "O", "O", "O", "O", "O", "Ga", "Ga", "Ga", "Ga", "O", "O", "O", "O", "O", "O", "Ga", "Ga", "Ga", "Ga", "O", "O", "O", "O", "O", "O", "O", "Ga", "Ga", "O", "O", "Ga", "O", "O", "Ga", "O", "Ga", "O", "O", "Ga", "Ga", "Ga", "O", "O", "O", "O", "O", "Ga", "O", "O", "O", "Ga", "O", "Ti", "Ti", "O", "Ti", "Ti", "Ti", "Ti", "Ti", "Ti", "Si", "Si", "Si", "Si", "Si", "Si", "Si", "Si", "Ti", "Ti", "Ti", "Ti", "Ti", "Ti", "Ti", "Ti", "Si", "Si", "Si", "Si", "Si", "Si", "Si", "Si", "Ti", "Ti", "Ti", "Ti", "Ti", "Ti", "Ti", "Ti", "Si", "Si", "Si", "Si", "Si", "Si", "Si", "Si", "Ti", "Ti", "Ti", "Ti", "Ti", "Ti", "Ti", "Ti"], "cartesian_positions_angstrom": [[4.173, 4.305, -13.596], [0.38, 1.317, -13.484], [5.418, 10.26, -13.414], [1.915, 7.173, -13.176], [7.673, 9.626, -13.081], [2.573, 0.753, -12.999], [6.291, 3.607, -12.986], [4.154, 6.618, -12.676], [3.444, 11.208, -12.044], [4.276, 2.23, -12.032], [5.838, 8.263, -11.854], [2.44, 4.774, -11.932], [7.627, 9.643, -11.324], [6.249, 11.189, -11.089], [5.484, 4.923, -10.963], [1.242, 1.94, -10.774], [4.775, 0.597, -10.735], [3.895, 3.919, -10.643], [2.899, 8.012, -10.634], [4.426, 11.818, -10.406], [1.429, 4.016, -10.396], [2.86, 6.536, -9.44], [6.121, 10.282, -9.224], [5.707, 7.664, -9.242], [5.696, 5.724, -9.21], [2.766, 2.037, -9.065], [2.956, 9.526, -9.022], [6.025, 2.082, -9.004], [2.84, 3.999, -9.03], [4.429, 1.209, -8.996], [4.351, 10.666, -8.933], [4.429, 0.054, -7.583], [7.073, 8.016, -7.607], [4.112, 4.049, -7.612], [4.589, 7.857, -7.612], [2.91, 7.145, -7.678], [7.353, 9.981, -7.708], [4.354, 11.83, -7.514], [5.764, 4.847, -7.624], [1.579, 3.939, -7.534], [1.406, 1.846, -7.539], [4.329, 10.765, -6.026], [4.371, 1.077, -6.06], [2.957, 4.125, -6.054], [5.737, 7.826, -6.093], [2.711, 9.912, -6.088], [5.962, 1.998, -6.052], [5.931, 9.837, -6.082], [2.781, 2.065, -6.071], [2.848, 6.06, -6.136], [5.839, 5.876, -6.089], [5.802, 4.873, -4.557], [2.89, 7.029, -4.557], [7.328, 10.013, -4.557], [1.364, 1.888, -4.557], [4.192, 3.996, -4.557], [4.5, 7.906, -4.557], [1.58, 3.888, -4.557], [7.111, 8.013, -4.557], [4.309, 0.045, -4.557], [4.382, 11.857, -4.557], [4.339, 10.824, -3.038], [4.352, 1.078, -3.038], [2.982, 4.062, -3.038], [5.709, 7.839, -3.038], [2.729, 9.947, -3.038], [5.962, 1.955, -3.038], [5.926, 9.839, -3.038], [2.766, 2.062, -3.038], [2.847, 5.996, -3.038], [5.844, 5.906, -3.038], [5.802, 4.873, -1.519], [2.89, 7.029, -1.519], [7.328, 10.013, -1.519], [1.364, 1.888, -1.519], [4.192, 3.996, -1.519], [4.5, 7.906, -1.519], [1.58, 3.888, -1.519], [7.111, 8.013, -1.519], [4.309, 0.045, -1.519], [4.382, 11.857, -1.519], [4.339, 10.824, 0.0], [4.352, 1.078, 0.0], [2.982, 4.062, 0.0], [5.709, 7.839, 0.0], [2.729, 9.947, 0.0], [5.962, 1.955, 0.0], [5.926, 9.839, 0.0], [2.766, 2.062, 0.0], [2.847, 5.996, 0.0], [5.844, 5.906, 0.0], [5.802, 4.873, 1.519], [2.89, 7.029, 1.519], [7.328, 10.013, 1.519], [1.364, 1.888, 1.519], [4.192, 3.996, 1.519], [4.5, 7.906, 1.519], [1.58, 3.888, 1.519], [7.111, 8.013, 1.519], [4.309, 0.045, 1.519], [4.382, 11.857, 1.519], [4.339, 10.824, 3.038], [4.352, 1.078, 3.038], [2.982, 4.062, 3.038], [5.709, 7.839, 3.038], [2.729, 9.947, 3.038], [5.962, 1.955, 3.038], [5.926, 9.839, 3.038], [2.766, 2.062, 3.038], [2.847, 5.996, 3.038], [5.844, 5.906, 3.038], [5.802, 4.873, 4.557], [2.89, 7.029, 4.557], [7.328, 10.013, 4.557], [1.364, 1.888, 4.557], [4.192, 3.996, 4.557], [4.5, 7.906, 4.557], [1.58, 3.888, 4.557], [7.111, 8.013, 4.557], [4.309, 0.045, 4.557], [4.382, 11.857, 4.557], [4.345, 10.817, 6.082], [4.38, 1.056, 6.097], [2.995, 4.077, 6.074], [5.707, 7.832, 6.045], [2.733, 9.938, 6.07], [5.989, 1.937, 6.078], [5.934, 9.837, 6.072], [2.796, 2.05, 6.08], [2.832, 6.013, 6.094], [5.855, 5.904, 6.079], [7.331, 10.011, 7.577], [1.442, 1.848, 7.558], [2.844, 7.042, 7.626], [5.866, 4.859, 7.604], [4.452, 7.928, 7.524], [4.223, 4.056, 7.577], [1.647, 3.892, 7.591], [4.333, 0.027, 7.624], [7.063, 8.017, 7.61], [4.413, 11.794, 7.634], [6.029, 1.92, 9.016], [3.076, 4.176, 9.099], [5.593, 7.768, 9.009], [2.865, 2.04, 9.1], [2.894, 6.152, 9.224], [4.432, 1.041, 9.179], [5.986, 5.898, 9.116], [2.698, 9.895, 9.113], [4.309, 10.752, 9.172], [5.934, 9.798, 9.145], [1.473, 1.903, 10.479], [4.351, 4.128, 10.519], [1.796, 3.916, 10.559], [7.198, 9.998, 10.587], [3.202, 7.163, 10.789], [6.012, 4.9, 10.706], [4.359, -0.008, 10.727], [4.351, 11.802, 10.67], [4.828, 7.891, 10.64], [7.845, 8.463, 11.41], [5.904, 2.311, 11.695], [3.246, 4.029, 12.072], [3.117, 5.995, 12.248], [2.587, 1.595, 12.219], [6.198, 5.734, 12.335], [4.764, 0.944, 12.386], [6.18, 10.006, 12.459], [5.035, 11.569, 12.424], [4.701, 6.056, 13.494], [3.62, 10.294, 13.029], [7.948, 9.091, 13.338], [0.986, 2.449, 13.415], [1.724, 5.712, 13.925], [5.046, 9.135, 14.064], [3.698, 2.844, 14.376], [3.027, 11.701, 14.439], [3.417, 7.458, 15.112], [5.712, 4.309, 15.126], [2.084, 1.258, 15.315], [7.04, 10.345, 15.322], [6.96, 7.913, 15.488], [3.481, 5.036, 15.646], [5.661, 1.984, 15.777], [4.888, 10.873, 15.886], [3.114, 9.422, 16.748], [5.326, 6.499, 16.68], [1.775, 3.52, 16.679], [3.952, 0.525, 16.822], [6.098, 9.4, 17.6], [2.43, 6.515, 17.477], [4.628, 3.547, 17.527], [1.003, 0.545, 17.634], [4.185, 7.921, 18.547], [6.385, 4.966, 18.506], [2.757, 2.01, 18.558], [7.816, 10.9, 18.597], [4.206, 10.284, 19.076], [6.386, 7.304, 19.037], [2.765, 4.378, 19.033], [4.942, 1.4, 19.097], [2.311, 8.776, 20.023], [4.51, 5.804, 20.008], [0.892, 2.839, 20.045], [5.943, 11.77, 20.048], [5.245, 8.782, 20.887], [1.591, 5.825, 20.887], [3.763, 2.838, 20.902], [3.041, 11.762, 20.913], [3.494, 7.345, 21.849], [5.657, 4.334, 21.833], [2.042, 1.361, 21.899], [7.12, 10.303, 21.87], [4.916, 10.898, 22.389], [7.124, 7.964, 22.385], [3.468, 4.97, 22.344], [5.637, 1.957, 22.397], [3.164, 9.508, 23.415], [5.398, 6.456, 23.281], [1.719, 3.509, 23.32], [3.919, 0.463, 23.397], [6.132, 9.519, 24.23], [2.501, 6.496, 24.182], [4.593, 3.513, 24.172], [1.013, 0.472, 24.244]]}}, {"contact_face": "(100)", "contact_strains_percent": [2.3, -6.8], "area_angstrom2": 69.1, "formula": "Ga59O94Si40Ti48", "electron_barrier_eV": 0.05, "hole_barrier_eV": 4.14, "interface_energy_J_per_m2": -0.36, "rough_electron_barriers_at_the_semiconductors_upper_and_lower_faces_from_the_field_in_its_middle_eV": [-0.08, 0.18], "k_mesh": [6, 2, 1], "largest_force_eV_per_angstrom": 0.092, "relaxation_settled": true, "thickest_mixed_layer_angstrom": 1.2, "contact_atoms": 88, "contact_atoms_over_3.6_angstrom_from_the_semiconductors": 56, "structure_from_the_learned_potential": {"lattice_angstrom": [[5.808, 0.0, 0.0], [2.884, 11.902, 0.0], [-0.15, 3.506, 42.615]], "species": ["Si", "Si", "Si", "Si", "Si", "Si", "Si", "Si", "Ti", "Ti", "Ti", "Ti", "Ti", "Ti", "Ti", "O", "O", "O", "O", "O", "O", "Ga", "Ga", "Ti", "O", "Ga", "O", "Ga", "Ga", "O", "O", "O", "O", "O", "O", "Ga", "Ga", "O", "O", "O", "O", "Ga", "O", "Ga", "Ga", "O", "Ga", "Ga", "Ga", "Ga", "Ga", "O", "O", "O", "O", "O", "O", "Ga", "Ga", "Ga", "Ga", "O", "O", "O", "O", "O", "O", "Ga", "Ga", "Ga", "Ga", "O", "O", "O", "O", "O", "O", "Ga", "Ga", "Ga", "Ga", "O", "O", "O", "O", "O", "O", "Ga", "Ga", "Ga", "Ga", "O", "O", "O", "O", "O", "O", "Ga", "Ga", "Ga", "Ga", "O", "O", "O", "O", "O", "O", "Ga", "Ga", "Ga", "Ga", "O", "O", "O", "O", "O", "O", "Ga", "Ga", "Ga", "Ga", "O", "O", "O", "O", "O", "O", "Ga", "Ga", "Ga", "Ga", "O", "O", "O", "O", "O", "O", "Ga", "O", "O", "O", "Ga", "Ga", "Ga", "O", "O", "O", "Ga", "O", "Ga", "O", "O", "Ga", "O", "O", "Ga", "O", "O", "O", "Ga", "Ga", "Ga", "O", "Ga", "O", "O", "O", "O", "Ti", "Ti", "O", "Ti", "Ti", "Ti", "Ti", "Ti", "Ti", "Si", "Si", "Si", "Si", "Si", "Si", "Si", "Si", "Ti", "Ti", "Ti", "Ti", "Ti", "Ti", "Ti", "Ti", "Si", "Si", "Si", "Si", "Si", "Si", "Si", "Si", "Ti", "Ti", "Ti", "Ti", "Ti", "Ti", "Ti", "Ti", "Si", "Si", "Si", "Si", "Si", "Si", "Si", "Si", "Ti", "Ti", "Ti", "Ti", "Ti", "Ti", "Ti", "Ti", "Si", "Si", "Si", "Si", "Si", "Si", "Si", "Si", "Ti", "Ti", "Ti", "Ti", "Ti", "Ti", "Ti", "Ti"], "cartesian_positions_angstrom": [[5.168, 7.346, -14.795], [0.916, 1.292, -14.756], [2.944, 4.21, -14.688], [7.24, 10.42, -14.53], [3.733, 10.875, -14.268], [5.147, 4.888, -14.171], [3.107, 1.834, -14.203], [7.344, 8.035, -14.108], [3.233, 6.349, -13.365], [1.006, 3.291, -13.154], [5.011, 0.721, -12.993], [4.344, 8.94, -12.692], [6.144, 6.567, -12.515], [5.392, 11.764, -12.503], [3.812, 3.373, -12.251], [5.429, 2.336, -12.01], [5.631, 9.976, -11.828], [4.351, 7.202, -11.841], [2.865, 9.501, -11.773], [2.015, 3.063, -11.474], [4.256, 0.017, -10.995], [2.352, 6.434, -10.895], [5.712, 4.983, -10.633], [7.296, 9.879, -10.694], [6.846, 7.896, -10.561], [1.45, 1.492, -10.525], [4.168, 4.0, -10.439], [4.352, 10.97, -9.375], [4.376, 1.002, -9.32], [2.674, 10.095, -9.195], [5.972, 1.929, -9.198], [2.762, 5.927, -9.164], [2.806, 2.035, -9.123], [5.861, 9.838, -9.13], [5.695, 5.904, -9.01], [3.075, 3.998, -8.936], [5.849, 7.821, -8.946], [4.299, 0.089, -7.694], [4.365, 11.826, -7.676], [4.506, 7.923, -7.616], [1.58, 3.837, -7.656], [2.925, 7.006, -7.648], [7.184, 8.051, -7.592], [5.825, 4.834, -7.53], [7.32, 10.087, -7.577], [4.233, 3.936, -7.481], [1.354, 1.824, -7.573], [4.339, 10.845, -6.104], [4.34, 1.066, -6.101], [2.977, 4.054, -6.005], [5.715, 7.855, -6.022], [2.726, 9.969, -6.101], [5.95, 1.954, -6.098], [5.925, 9.844, -6.112], [2.748, 2.051, -6.094], [2.86, 5.996, -6.112], [5.882, 5.922, -6.069], [5.802, 4.873, -4.557], [2.89, 7.029, -4.557], [7.328, 10.013, -4.557], [1.364, 1.888, -4.557], [4.192, 3.996, -4.557], [4.5, 7.906, -4.557], [1.58, 3.888, -4.557], [7.111, 8.013, -4.557], [4.309, 0.045, -4.557], [4.382, 11.857, -4.557], [4.339, 10.824, -3.038], [4.352, 1.078, -3.038], [2.982, 4.062, -3.038], [5.709, 7.839, -3.038], [2.729, 9.947, -3.038], [5.962, 1.955, -3.038], [5.926, 9.839, -3.038], [2.766, 2.062, -3.038], [2.847, 5.996, -3.038], [5.844, 5.906, -3.038], [5.802, 4.873, -1.519], [2.89, 7.029, -1.519], [7.328, 10.013, -1.519], [1.364, 1.888, -1.519], [4.192, 3.996, -1.519], [4.5, 7.906, -1.519], [1.58, 3.888, -1.519], [7.111, 8.013, -1.519], [4.309, 0.045, -1.519], [4.382, 11.857, -1.519], [4.339, 10.824, 0.0], [4.352, 1.078, 0.0], [2.982, 4.062, 0.0], [5.709, 7.839, 0.0], [2.729, 9.947, 0.0], [5.962, 1.955, 0.0], [5.926, 9.839, 0.0], [2.766, 2.062, 0.0], [2.847, 5.996, 0.0], [5.844, 5.906, 0.0], [5.802, 4.873, 1.519], [2.89, 7.029, 1.519], [7.328, 10.013, 1.519], [1.364, 1.888, 1.519], [4.192, 3.996, 1.519], [4.5, 7.906, 1.519], [1.58, 3.888, 1.519], [7.111, 8.013, 1.519], [4.309, 0.045, 1.519], [4.382, 11.857, 1.519], [4.339, 10.824, 3.038], [4.352, 1.078, 3.038], [2.982, 4.062, 3.038], [5.709, 7.839, 3.038], [2.729, 9.947, 3.038], [5.962, 1.955, 3.038], [5.926, 9.839, 3.038], [2.766, 2.062, 3.038], [2.847, 5.996, 3.038], [5.844, 5.906, 3.038], [5.802, 4.873, 4.557], [2.89, 7.029, 4.557], [7.328, 10.013, 4.557], [1.364, 1.888, 4.557], [4.192, 3.996, 4.557], [4.5, 7.906, 4.557], [1.58, 3.888, 4.557], [7.111, 8.013, 4.557], [4.309, 0.045, 4.557], [4.382, 11.857, 4.557], [4.356, 10.78, 6.044], [4.267, 1.014, 6.139], [3.0, 4.059, 5.988], [5.736, 7.861, 6.025], [2.698, 10.009, 6.171], [5.85, 1.98, 6.014], [5.948, 9.829, 6.082], [2.714, 2.088, 6.133], [2.842, 5.973, 6.115], [5.909, 5.918, 6.092], [1.176, 1.827, 7.452], [4.328, 3.969, 7.483], [4.484, 7.886, 7.514], [4.464, 11.887, 7.514], [7.384, 10.117, 7.729], [5.88, 4.953, 7.64], [2.894, 7.008, 7.645], [7.189, 8.032, 7.717], [1.583, 3.815, 7.717], [4.286, 0.183, 7.804], [3.12, 4.117, 8.846], [5.979, 9.802, 8.98], [5.609, 7.959, 9.005], [6.142, 1.712, 9.148], [5.902, 5.998, 9.166], [4.596, 10.983, 9.124], [3.036, 5.912, 9.19], [2.838, 10.388, 9.327], [4.396, 0.994, 9.532], [3.261, 2.6, 9.818], [2.56, 0.262, 10.293], [4.447, 8.155, 10.492], [1.586, 1.962, 10.508], [6.463, 5.457, 10.863], [3.302, 6.722, 10.949], [6.457, 3.535, 11.066], [8.275, 10.289, 11.186], [4.975, 0.393, 11.349], [6.32, 10.1, 11.799], [1.866, 1.554, 12.346], [3.763, 4.207, 12.376], [3.236, 0.067, 12.398], [4.572, 9.057, 12.4], [5.978, 7.66, 12.637], [5.434, 3.445, 12.719], [1.651, 6.483, 12.903], [4.673, 6.076, 13.358], [0.431, 0.378, 13.369], [2.586, 3.204, 13.528], [7.007, 9.248, 13.543], [4.33, 1.786, 14.438], [3.003, 7.848, 14.458], [5.0, 10.775, 14.454], [6.493, 4.815, 14.529], [7.239, 11.367, 14.924], [2.867, 5.462, 15.057], [0.672, 2.448, 15.047], [5.119, 8.444, 15.092], [2.449, 0.998, 15.995], [4.608, 3.959, 16.011], [6.858, 6.979, 16.049], [3.169, 9.946, 16.017], [6.096, 9.982, 16.844], [5.328, 0.975, 16.814], [1.714, 3.971, 16.854], [3.913, 6.973, 16.863], [4.324, 11.401, 17.837], [3.608, 2.456, 17.835], [5.785, 5.448, 17.83], [2.17, 8.438, 17.852], [7.95, 10.788, 18.373], [1.414, 1.846, 18.35], [3.603, 4.825, 18.357], [5.789, 7.819, 18.362], [3.313, 0.336, 19.355], [5.49, 3.312, 19.353], [1.862, 6.292, 19.35], [4.039, 9.272, 19.362], [6.934, 9.271, 20.2], [0.413, 0.341, 20.196], [2.584, 3.31, 20.184], [4.762, 6.296, 20.187], [5.039, 10.782, 21.193], [4.328, 1.854, 21.188], [6.511, 4.836, 21.177], [2.871, 7.812, 21.19], [7.228, 11.397, 21.714], [0.71, 2.472, 21.708], [2.888, 5.454, 21.706], [5.058, 8.425, 21.716], [2.443, 0.998, 22.701], [4.64, 3.998, 22.686], [6.803, 6.968, 22.709], [3.164, 9.941, 22.719], [6.06, 9.939, 23.547], [5.357, 1.005, 23.541], [1.726, 3.992, 23.528], [3.902, 6.976, 23.548], [4.323, 11.394, 24.573], [3.615, 2.485, 24.496], [5.804, 5.453, 24.535], [2.144, 8.424, 24.55], [7.928, 10.78, 25.068], [1.422, 1.851, 25.042], [3.623, 4.848, 25.017], [5.773, 7.813, 25.082], [3.352, 0.42, 26.045], [5.48, 3.3, 26.058], [1.876, 6.273, 26.043], [3.993, 9.224, 26.091], [6.906, 9.295, 26.928], [0.334, 0.351, 26.881], [2.594, 3.355, 26.768], [4.778, 6.275, 26.898]]}, "structure_relaxed_in_r2scan": {"lattice_angstrom": [[5.808, 0.0, 0.0], [2.884, 11.902, 0.0], [-0.163, 3.57, 42.555]], "species": ["Si", "Si", "Si", "Si", "Si", "Si", "Si", "Si", "Ti", "Ti", "Ti", "Ti", "Ti", "Ti", "Ti", "O", "O", "O", "O", "O", "O", "Ga", "Ga", "Ti", "O", "Ga", "O", "Ga", "Ga", "O", "O", "O", "O", "O", "O", "Ga", "Ga", "O", "O", "O", "O", "Ga", "O", "Ga", "Ga", "O", "Ga", "Ga", "Ga", "Ga", "Ga", "O", "O", "O", "O", "O", "O", "Ga", "Ga", "Ga", "Ga", "O", "O", "O", "O", "O", "O", "Ga", "Ga", "Ga", "Ga", "O", "O", "O", "O", "O", "O", "Ga", "Ga", "Ga", "Ga", "O", "O", "O", "O", "O", "O", "Ga", "Ga", "Ga", "Ga", "O", "O", "O", "O", "O", "O", "Ga", "Ga", "Ga", "Ga", "O", "O", "O", "O", "O", "O", "Ga", "Ga", "Ga", "Ga", "O", "O", "O", "O", "O", "O", "Ga", "Ga", "Ga", "Ga", "O", "O", "O", "O", "O", "O", "Ga", "Ga", "Ga", "Ga", "O", "O", "O", "O", "O", "O", "Ga", "O", "O", "O", "Ga", "Ga", "Ga", "O", "O", "O", "Ga", "O", "Ga", "O", "O", "Ga", "O", "O", "Ga", "O", "O", "O", "Ga", "Ga", "Ga", "O", "Ga", "O", "O", "O", "O", "Ti", "Ti", "O", "Ti", "Ti", "Ti", "Ti", "Ti", "Ti", "Si", "Si", "Si", "Si", "Si", "Si", "Si", "Si", "Ti", "Ti", "Ti", "Ti", "Ti", "Ti", "Ti", "Ti", "Si", "Si", "Si", "Si", "Si", "Si", "Si", "Si", "Ti", "Ti", "Ti", "Ti", "Ti", "Ti", "Ti", "Ti", "Si", "Si", "Si", "Si", "Si", "Si", "Si", "Si", "Ti", "Ti", "Ti", "Ti", "Ti", "Ti", "Ti", "Ti", "Si", "Si", "Si", "Si", "Si", "Si", "Si", "Si", "Ti", "Ti", "Ti", "Ti", "Ti", "Ti", "Ti", "Ti"], "cartesian_positions_angstrom": [[5.177, 7.258, -14.838], [0.938, 1.244, -14.791], [2.973, 4.182, -14.714], [7.239, 10.374, -14.495], [3.721, 10.82, -14.24], [5.18, 4.818, -14.231], [3.124, 1.798, -14.249], [7.35, 7.984, -14.099], [3.285, 6.311, -13.366], [1.086, 3.23, -13.184], [5.026, 0.706, -13.088], [4.468, 8.911, -12.777], [6.129, 6.469, -12.582], [5.516, 11.689, -12.601], [3.874, 3.282, -12.314], [5.497, 2.266, -12.0], [5.693, 9.941, -11.792], [4.367, 7.11, -11.853], [2.954, 9.43, -11.732], [2.083, 2.94, -11.516], [4.295, 0.006, -10.94], [2.303, 6.438, -10.902], [5.661, 5.011, -10.636], [7.37, 9.859, -10.757], [6.922, 7.916, -10.469], [1.351, 1.467, -10.546], [4.158, 3.988, -10.457], [4.357, 10.966, -9.331], [4.348, 1.002, -9.329], [2.706, 10.07, -9.153], [5.945, 1.942, -9.152], [2.761, 5.904, -9.152], [2.78, 2.037, -9.074], [5.876, 9.85, -9.074], [5.674, 5.935, -8.994], [3.091, 3.979, -8.956], [5.846, 7.854, -8.94], [4.299, 0.093, -7.681], [4.367, 11.849, -7.643], [4.493, 7.924, -7.593], [1.586, 3.86, -7.611], [2.915, 6.992, -7.661], [7.169, 8.036, -7.54], [5.823, 4.859, -7.541], [7.328, 10.09, -7.607], [4.236, 3.946, -7.475], [1.346, 1.845, -7.59], [4.337, 10.842, -6.113], [4.341, 1.069, -6.116], [2.974, 4.054, -6.03], [5.714, 7.862, -6.047], [2.715, 9.987, -6.084], [5.956, 1.948, -6.074], [5.923, 9.851, -6.073], [2.752, 2.054, -6.058], [2.863, 5.996, -6.096], [5.872, 5.925, -6.051], [5.802, 4.873, -4.557], [2.89, 7.029, -4.557], [7.328, 10.013, -4.557], [1.364, 1.888, -4.557], [4.192, 3.996, -4.557], [4.5, 7.906, -4.557], [1.58, 3.888, -4.557], [7.111, 8.013, -4.557], [4.309, 0.045, -4.557], [4.382, 11.857, -4.557], [4.339, 10.824, -3.038], [4.352, 1.078, -3.038], [2.982, 4.062, -3.038], [5.709, 7.839, -3.038], [2.729, 9.947, -3.038], [5.962, 1.955, -3.038], [5.926, 9.839, -3.038], [2.766, 2.062, -3.038], [2.847, 5.996, -3.038], [5.844, 5.906, -3.038], [5.802, 4.873, -1.519], [2.89, 7.029, -1.519], [7.328, 10.013, -1.519], [1.364, 1.888, -1.519], [4.192, 3.996, -1.519], [4.5, 7.906, -1.519], [1.58, 3.888, -1.519], [7.111, 8.013, -1.519], [4.309, 0.045, -1.519], [4.382, 11.857, -1.519], [4.339, 10.824, 0.0], [4.352, 1.078, 0.0], [2.982, 4.062, 0.0], [5.709, 7.839, 0.0], [2.729, 9.947, 0.0], [5.962, 1.955, 0.0], [5.926, 9.839, 0.0], [2.766, 2.062, 0.0], [2.847, 5.996, 0.0], [5.844, 5.906, 0.0], [5.802, 4.873, 1.519], [2.89, 7.029, 1.519], [7.328, 10.013, 1.519], [1.364, 1.888, 1.519], [4.192, 3.996, 1.519], [4.5, 7.906, 1.519], [1.58, 3.888, 1.519], [7.111, 8.013, 1.519], [4.309, 0.045, 1.519], [4.382, 11.857, 1.519], [4.339, 10.824, 3.038], [4.352, 1.078, 3.038], [2.982, 4.062, 3.038], [5.709, 7.839, 3.038], [2.729, 9.947, 3.038], [5.962, 1.955, 3.038], [5.926, 9.839, 3.038], [2.766, 2.062, 3.038], [2.847, 5.996, 3.038], [5.844, 5.906, 3.038], [5.802, 4.873, 4.557], [2.89, 7.029, 4.557], [7.328, 10.013, 4.557], [1.364, 1.888, 4.557], [4.192, 3.996, 4.557], [4.5, 7.906, 4.557], [1.58, 3.888, 4.557], [7.111, 8.013, 4.557], [4.309, 0.045, 4.557], [4.382, 11.857, 4.557], [4.359, 10.789, 6.066], [4.273, 1.007, 6.157], [3.002, 4.051, 6.012], [5.746, 7.88, 6.056], [2.69, 10.038, 6.156], [5.859, 1.961, 6.0], [5.935, 9.837, 6.018], [2.718, 2.07, 6.096], [2.843, 5.971, 6.092], [5.894, 5.925, 6.068], [1.169, 1.826, 7.465], [4.326, 3.974, 7.468], [4.466, 7.904, 7.494], [4.461, 11.888, 7.526], [7.433, 10.122, 7.779], [5.883, 4.954, 7.623], [2.885, 7.008, 7.638], [7.178, 8.04, 7.64], [1.604, 3.829, 7.647], [4.3, 0.186, 7.807], [3.112, 4.144, 8.847], [5.963, 9.797, 8.924], [5.586, 7.961, 9.004], [6.13, 1.735, 9.13], [5.925, 6.018, 9.106], [4.588, 10.975, 9.158], [3.039, 5.931, 9.161], [2.845, 10.343, 9.328], [4.381, 1.007, 9.564], [3.226, 2.601, 9.749], [2.539, 0.275, 10.28], [4.467, 8.152, 10.486], [1.574, 1.974, 10.52], [6.322, 5.486, 10.883], [3.379, 6.68, 10.989], [6.433, 3.554, 11.016], [8.291, 10.33, 11.252], [4.957, 0.43, 11.327], [6.348, 10.092, 11.814], [1.904, 1.631, 12.355], [3.858, 4.213, 12.412], [3.198, 0.06, 12.448], [4.565, 9.016, 12.404], [5.982, 7.626, 12.638], [5.531, 3.415, 12.742], [1.625, 6.464, 12.909], [4.698, 6.043, 13.344], [0.405, 0.387, 13.383], [2.65, 3.235, 13.526], [6.964, 9.261, 13.562], [4.35, 1.788, 14.446], [2.99, 7.835, 14.46], [4.99, 10.772, 14.467], [6.514, 4.809, 14.569], [7.242, 11.37, 14.944], [2.904, 5.444, 15.09], [0.717, 2.43, 15.067], [5.11, 8.413, 15.088], [2.481, 1.001, 16.022], [4.622, 3.946, 16.043], [6.857, 6.975, 16.072], [3.174, 9.943, 16.017], [6.087, 9.976, 16.873], [5.322, 0.977, 16.838], [1.725, 3.966, 16.905], [3.92, 6.974, 16.914], [4.325, 11.4, 17.839], [3.616, 2.453, 17.864], [5.796, 5.448, 17.857], [2.171, 8.443, 17.856], [7.951, 10.79, 18.375], [1.416, 1.845, 18.36], [3.609, 4.825, 18.376], [5.793, 7.82, 18.378], [3.31, 0.333, 19.333], [5.495, 3.314, 19.331], [1.872, 6.306, 19.329], [4.043, 9.28, 19.33], [6.943, 9.275, 20.212], [0.416, 0.34, 20.211], [2.587, 3.312, 20.21], [4.771, 6.3, 20.209], [5.042, 10.782, 21.172], [4.33, 1.849, 21.169], [6.514, 4.832, 21.16], [2.877, 7.816, 21.17], [7.232, 11.398, 21.692], [0.71, 2.469, 21.687], [2.89, 5.456, 21.678], [5.064, 8.429, 21.69], [2.443, 0.995, 22.647], [4.633, 3.986, 22.62], [6.807, 6.963, 22.643], [3.169, 9.945, 22.655], [6.067, 9.944, 23.528], [5.354, 1.002, 23.531], [1.728, 3.988, 23.511], [3.903, 6.974, 23.527], [4.328, 11.392, 24.523], [3.615, 2.483, 24.445], [5.804, 5.446, 24.469], [2.14, 8.428, 24.485], [7.936, 10.779, 25.019], [1.423, 1.843, 25.001], [3.624, 4.844, 24.959], [5.777, 7.809, 25.013], [3.359, 0.416, 25.963], [5.484, 3.303, 25.977], [1.874, 6.281, 25.952], [3.993, 9.219, 25.976], [6.92, 9.296, 26.857], [0.327, 0.342, 26.849], [2.598, 3.349, 26.718], [4.781, 6.287, 26.827]]}}], "notes_on_the_results": {"known_limit": "This design's search didn't favour stoichiometric faces.", "notes": ["in cells 1 and 2 one or more of the contact's atoms have at least four O neighbours, as in their oxide, which the mixed layer's thickness can miss; the barrier is that of this reacted interface", "in cell 1 the two interfaces together hold much more O than the semiconductor's formula gives, as the search could add and remove atoms; a real contact with less O to draw on could have another barrier", "the chemical potentials given are in the middle of the range that the two crystals allow; the search could add or remove atoms at those, as if from a reservoir, and the interface energy includes what that gained; had the two crystals been their only source, with pure elements left over, the same cells would give about 1.5 J/m², or less if those elements reacted in turn", "at electron barriers under 0.31 eV the Fermi level is inside r²SCAN's own conduction band, whose electrons may hold the barrier up", "the valence edge is the highest level on the k-mesh, without spin–orbit coupling, so the gap and the hole barrier may be a little over this method's converged values"]}, "run_times": ["structure search with the learned potential PET-MAD, 2 runs (225 to 241 atoms): 1,152 s each on 16 vCPUs (AMD EPYC, Intel Xeon).", "r²SCAN relaxation, 2 runs (225 to 241 atoms): 343 to 682 s each on 16 vCPUs (AMD EPYC).", "r²SCAN single point (225 atoms): 1,600 s on 16 vCPUs (AMD EPYC).", "r²SCAN single point (241 atoms): 278 s on 16 vCPUs (AMD EPYC)."]}